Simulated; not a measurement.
{"formula": "Sr2Fe2OSe2F2", "space_group": "I4/mmm", "property": "relaxed structure and formation energy", "method": {"name": "r²SCAN", "program": "dft", "known_error": "On oxides and halides in our tests, it missed measured formation enthalpies by 0.07 eV per atom and volumes by 1% on average. Its competing phases and elements may have used any of our builds. Put on one zero, their energies agreed within 0.13 meV per atom in nine of ten, but about one magnetic run in fifty ended in another state."}, "notes": ["A learned potential took the relaxation's first steps, and DFT finished it. No distortion of lower symmetry was looked for, except any that an order of spins or orbitals brings, so the crystal may be unstable against one.", "The hull is built from a list of measured and predicted phases of these elements, in the same method. Most of those were relaxed by a learned potential and then loosely by DFT, which in a few left the potential's cell as it was.", "In our tests the cohesive energies of 22 transition metals missed by 0.4 eV per atom on average, and a compound carries its elements' errors in proportion.", "Our list of phases has no other structure of this formula, so none was compared.", "Its gap is called direct or indirect in the zone of the magnetic cell, which is 4 times as large as the crystal's primitive cell and folds its bands.", "r²SCAN can choose the wrong magnetic order, or give one to a crystal that really has none.", "r²SCAN puts the magnetic metals Cr, Fe and Co too low in energy beside many of their compounds, so this crystal's energy above the hull may be too high."], "caution": "Some of these results are doubtful; see the notes after them.", "values": {"formation_energy_eV_per_atom": -2.325, "energy_above_hull_meV_per_atom": 26, "cohesive_energy_eV_per_atom": 4.83, "band_gap_eV": 0.64, "gap_is_direct": true, "least_direct_gap_eV": 0.64, "density_g_per_cm3": 5.34, "volume_Å3_per_atom": 17.25, "magnetic_order": "antiferromagnetic", "kind_of_order_is_decided_in_this_method": true, "net_moment_μB_per_formula_unit": 0.0, "dimensions_of_bonding": 3, "is_polar": false, "nearest_neighbours_Å": {"Fe–O": 2.03, "Sr–F": 2.48, "Fe–Se": 2.71}, "neighbours": {"Sr": "4 F at 2.48 Å, 4 Se at 3.23 Å and 1 O at 3.27 Å", "Fe": "2 O at 2.03 Å (180° apart), 4 Se at 2.71 Å and 4 Fe at 2.88 Å [FeO₂Se₄ octahedron, angles 83 to 97°]", "O": "4 Fe at 2.03 Å and 2 Sr at 3.27 Å", "Se": "4 Fe at 2.71 Å and 4 Sr at 3.23 Å", "F": "4 Sr at 2.48 Å"}, "shortest_distances_of_other_pairs_Å": {"Sr–Fe": 3.86}, "lowest_mixture_of_other_formulas": [{"formula": "SrF2", "space_group": "Fm-3m", "share_of_atoms": 0.333, "formation_energy_eV_per_atom": -4.24, "structure_is_from": "the Materials Project"}, {"formula": "FeSe", "space_group": "P4/nmm", "share_of_atoms": 0.222, "formation_energy_eV_per_atom": -0.411, "structure_is_from": "the Materials Project"}, {"formula": "SrSe", "space_group": "Fm-3m", "share_of_atoms": 0.222, "formation_energy_eV_per_atom": -2.376, "structure_is_from": "the Materials Project"}, {"formula": "Fe3O4", "space_group": "Fd-3m", "share_of_atoms": 0.194, "formation_energy_eV_per_atom": -1.639, "structure_is_from": "the Materials Project"}, {"formula": "Fe", "share_of_atoms": 0.028}], "energy_above_that_mixture_meV_per_atom": 26}, "structure": {"cell": {"a": 4.069, "c": 18.755}, "sites": [["Sr", "4e", 0, 0, 0.1746], ["Fe", "4c", 0, 0.5, 0], ["O", "2a", 0, 0, 0], ["Se", "4e", 0, 0, 0.4042], ["F", "4d", 0, 0.5, 0.25]], "relaxed_in": "r²SCAN", "before_relaxation": {"source": "a calculated one from the Materials Project", "space_group": "I4/mmm", "cell": {"a": 4.165, "c": 18.915}, "sites": [["Sr", "4e", 0, 0, 0.1755], ["Fe", "4c", 0, 0.5, 0], ["O", "2a", 0, 0, 0], ["Se", "4e", 0, 0, 0.4024], ["F", "4d", 0, 0.5, 0.25]]}}, "notes_on_the_results": {"notes": ["Through its 1 O, 4 Se and 4 F, Sr shares faces with 4 Sr and 4 Fe, edges with 4 Sr, and corners with 5 Sr and 8 Fe. Through its 2 O and 4 Se, Fe shares faces with 4 Sr and 4 Fe, edges with 2 Fe, and corners with 8 Sr and 2 Fe (Fe–O–Fe 180°).", "The formation energy is relative to fcc Sr (ferromagnetic in r²SCAN, unlike the real metal; the moments lower that metal by about 8 meV per Sr atom), ferromagnetic bcc Fe, O₂ molecules, trigonal Se and F₂ molecules.", "The relaxed crystal is itself among the listed phases, one from the Materials Project, and the Materials Project or the COD lists a sample in its space group.", "Without a U, the gap in r²SCAN of a compound with moments on an open d shell can be several times too narrow."]}, "run_times": {"relaxation_and_ground_state": ["r²SCAN single point, 5 runs (9 atoms, spin-polarised): from 12 s (64 k-points) to 56 s (576 k-points) on 4 vCPUs (AMD EPYC), summing to 3.0 min.", "r²SCAN single point (18 atoms, 196 k-points, spin-polarised, light settings): 13 s on 16 vCPUs (AMD EPYC).", "r²SCAN relaxation (9 atoms, 243 k-points, spin-polarised, 8 steps): 43 s on 16 vCPUs (AMD EPYC).", "r²SCAN single point (9 atoms, 400 k-points, light settings): 9 s on 4 vCPUs (AMD EPYC).", "r²SCAN single point, 8 runs (spin-polarised): from 7 s (18 atoms, 196 k-points, light settings) to 44 s (36 atoms, 98 k-points) on 16 vCPUs (AMD EPYC), summing to 2.6 min.", "r²SCAN relaxation (18 atoms, 196 k-points, spin-polarised, 5 steps): 27 s on 16 vCPUs (AMD EPYC).", "r²SCAN single point with band energies, 3 runs (36 atoms, 98 k-points, spin-polarised): from 49 s (bands at 20 k-points) to 2.0 min (bands at 108 k-points) on 16 vCPUs (AMD EPYC), summing to 3.7 min.", "Together these used 2.3 vCPU-hours."]}}